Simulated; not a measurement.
{"molecule": "CHF2Br", "what": "The cross section and rate for the ionisation of bromodifluoromethane by electrons, with its polarisability, in the gas", "formula": "CHBrF2", "about": "Each species is calculated as one molecule in vacuum, in its lowest form found. Molecules are chosen to fill series, and some have never been made.", "series": ["The ions of CF2BrX, in the gas", "The ions of CHBrX2, in the gas", "The ions of CHF2X, in the gas", "The ions of CHFₙBr, in the gas"], "method": {"structure": "The lowest form found of the neutral, a singlet, from starts that the learned potential OrbMol-v2 proposed. It was relaxed in ωB97X-D3(BJ), in PySCF.", "cross_section": "The binary-encounter-Bethe (BEB) model of Kim and Rudd (Phys. Rev. A 50, 3954), a formula with no fitted constant, on the binding and kinetic energies of Hartree–Fock orbitals from PySCF 2.15.1. Those are in def2-TZVP. The level with the largest share (94%) of the orbital that ωB97X-D3(BJ)'s ion lacks is moved to ωB97M-V's vertical ionisation energy, as is any that lies above that, and the others keep Hartree–Fock's energies, which are often too deep. The rates depend strongly on those levels, so they're rougher than the peak. It's the total over all the ions that a collision gives, but leaves out excitation followed by autoionisation. Orbitals of like energies are listed together. Atoms beyond Ne have that basis uncontracted, and SBKJC core potentials, after Huo and Kim (Chem. Phys. Lett. 319, 576). Ionisation from those cores is left out.", "on_G₀W₀'s_levels": "The same sum, on ωB97X-D3(BJ)'s orbitals in that basis, with their binding energies from PySCF's G₀W₀ (density-fitted, by analytic continuation), and with no level moved. Each estimates a band of the photoelectron spectrum, without spin–orbit coupling, though beyond about 20 eV a real band often breaks up into satellites. Levels that DFT puts deeper than 40 eV only keep DFT's energies, and are marked so. A level's make-up is Löwdin's, in the free atoms' orbitals.", "dipole_and_polarisability": "ωB97M-V without its VV10 term, in PySCF, with all electrons in x2c-TZVPPall and diffuse functions. The polarisability is the electronic part alone, from the dipole in small static fields."}, "checks_against_measurements": ["On 13 measured peak cross sections of main-group molecules (etchants, CO2 and halides of Si, Ga, Ge and Sn), BEB on Hartree–Fock's levels is off by a mean of 1.54 Å² (20.6%), and it misses the limits that were set beforehand (20% in values, 50% in their differences, and 85% of those with the right sign). Its mean signed error is -9.8%, and its largest is 3.71 Å². Its differences between related molecules are 38% off, and 10 of the 11 that are clearly not zero have the right sign. On those 13, BEB on G₀W₀'s levels is off by 22.7%, and misses the limits too. On 7 more (alcohols, oxides of nitrogen and C2H2), which are too few to judge, the two are off by 12.5% and 20.6%, or 16.1% and 19.5% with a rough value for SiMe4.", "The rates, and the cross sections away from the peak, aren't checked.", "On 240 measured photoelectron bands up to 20 eV, of 50 small closed-shell molecules with no metal (matched in order), G₀W₀ is off by a mean of 0.24 eV (1.6%) and at most 1.0 eV, which passes the limit of 3% that was set beforehand. On 58 measured first bands of closed shells, many with heavy atoms, G₀W₀ is off by a mean of 0.15 eV (1.3%) and at most 0.5 eV, which passes the limit of 3% that was set beforehand. Radicals' aren't checked.", "On 16 measured polarisabilities (of hydrides, halides, three metallocenes and OsO4), ωB97M-V is off by a mean of 0.31 Å³ (3.6%), which passes the limit of 6% that was set beforehand, as do its trends. Its mean signed error is -2.2%, and its largest is 0.93 Å³. Its differences between related molecules are 11% off, and 23 of the 23 that are clearly not zero have the right sign."], "vertical_ionisation_energy_eV": {"ωB97M-V": 11.32, "PBE0-D3(BJ)": 11.31, "r²SCAN-D4": 11.3, "B2GP-PLYP-D3(BJ)": 11.37, "CCSD(T)": 11.44}, "Hartree–Fock_orbitals_[binding_eV,kinetic_eV,electrons]": [[11.9, 20.2, 4, "moved to the ionisation energy"], [14.1, 44.7, 2], [17.5, 68.9, 2], [18.1, 92.1, 2], [19.0, 87.4, 2], [20.8, 67.7, 2], [21.6, 77.6, 2], [22.2, 60.5, 2], [25.8, 57.7, 2], [29.9, 25.7, 2], [44.5, 105.5, 2], [46.3, 95.1, 2], [312.4, 436.4, 2], [716.8, 1013.4, 4]], "BEB_cross_section_Å²": {"12 eV": 0.167, "15 eV": 0.957, "20 eV": 2.27, "30 eV": 4.49, "50 eV": 6.64, "70 eV": 7.3, "100 eV": 7.36, "200 eV": 6.18, "500 eV": 3.82, "1000 eV": 2.37}, "its_peak": {"eV": 86, "Å²": 7.41}, "BEB_rate_coefficient_for_Maxwellian_electrons_m³_per_s": {"kT = 2 eV": {"value": 1.3e-16, "with_the_methods'_highest_and_lowest_ionisation_energies": [1.2e-16, 1.3e-16]}, "kT = 3 eV": {"value": 1.2e-15, "with_the_methods'_highest_and_lowest_ionisation_energies": [1.1e-15, 1.2e-15]}, "kT = 5 eV": {"value": 8.3e-15, "with_the_methods'_highest_and_lowest_ionisation_energies": [8e-15, 8.3e-15]}, "kT = 10 eV": {"value": 4.6e-14, "with_the_methods'_highest_and_lowest_ionisation_energies": [4.5e-14, 4.6e-14]}}, "on_G₀W₀'s_levels": {"G₀W₀_levels_[binding_eV,kinetic_eV,electrons,make-up]": [[11.5, 20.2, 2, "96% Br 4p"], [11.5, 23.1, 2, "94% Br 4p"], [13.3, 55.2, 2, "41% F 2p, 35% Br 4p"], [15.8, 74.8, 2, "75% F 2p"], [15.8, 92.6, 2, "98% F 2p"], [16.5, 87.3, 2, "98% F 2p"], [18.6, 58.7, 2, "57% F 2p"], [19.8, 79.7, 2, "76% F 2p"], [20.1, 56.1, 2, "49% F 2p, 33% C 2p"], [23.2, 62.0, 2, "36% F 2p"], [26.3, 23.3, 2, "66% Br 4s"], [38.4, 106.0, 2, "83% F 2s"], [40.2, 93.6, 2, "72% F 2s"], [285.8, 435.9, 2, "100% C 1s", "DFT's"], [675.0, 1012.8, 4, "100% F 1s", "DFT's"]], "BEB_cross_section_Å²": {"12 eV": 0.107, "15 eV": 0.888, "20 eV": 2.37, "30 eV": 4.91, "50 eV": 7.27, "70 eV": 7.99, "100 eV": 8.05, "200 eV": 6.76, "500 eV": 4.18, "1000 eV": 2.59}, "its_peak": {"eV": 86, "Å²": 8.11}, "BEB_rate_coefficient_for_Maxwellian_electrons_m³_per_s": {"kT = 2 eV": 1.2e-16, "kT = 3 eV": 1.2e-15, "kT = 5 eV": 8.5e-15, "kT = 10 eV": 4.9e-14}, "agreement": "Its first level, at 11.51 eV, is within 1% of ωB97M-V's vertical ionisation energy without its spin–orbit shift. Its peak is 9% above that on Hartree–Fock's levels, and its rate at kT = 3 eV is 3% below theirs."}, "in_ωB97M-V": {"dipole_moment_D": 1.38, "mean_polarisability_Å³": 5.73}, "atoms_in_ωB97X-D3(BJ)_Å": "C 0.000 0.000 0.000; H 0.255 -1.059 -0.032; F 0.011 0.512 -1.240; F 0.897 0.667 0.741; Br -1.756 0.196 0.773", "run_times": ["ωB97X-D3(BJ) relaxations of a neutral species, with its vibrations, and its single points in four functionals and with spin–orbit coupling, and its ions at that structure, its Hartree–Fock orbitals and its dipole in small fields, in PySCF (5 atoms): 203 s on 4 vCPUs (AMD EPYC).", "ωB97X-D3(BJ) single points of a neutral and its cation, with the neutral's Hartree–Fock orbitals and G0W0 levels, in PySCF (5 atoms): 34 s on 4 vCPUs (AMD EPYC)."]}